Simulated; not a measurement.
{"property": "hyperfine couplings of a paramagnetic defect, as ESR and ENDOR would see them", "host": "α-Al₂O₃", "formula": "Al2O3", "defect": "S on a site of O", "symbol": "S_O", "charge": 1, "spin_S": "1/2", "method": "Every coupling is calculated by DFT, and not measured, in the plane-wave PAW program VASP 6.6.1 (a patched build), with the tensors as in Szász, Hornos, Marsman and Gali (Phys. Rev. B 88, 075202). Each is under its method's name: the screened hybrid HSE06; DD-PBE0, an unscreened hybrid with a share of 1/ε∞ = 0.322 of exact exchange (with ε∞ from r²SCAN in our DFT code); the meta-GGA r²SCAN; or the GGA PBEsol. With less exact exchange a trapped carrier tends to spread further. The cell has 190 sites, on r²SCAN's lattice from our DFT code, with the Γ point alone, a cutoff of 400 eV and the PAW files Al_GW, O and S_GW. The starting structure and the spin came from an earlier search over sites, shapes and spins, in r²SCAN and HSE06 in our DFT code. HSE06 relaxed it at that spin, aiming at forces under 0.05 eV/Å. Each method was then made self-consistent at that one structure and spin, from HSE06's orbitals. The contact term includes VASP's perturbative term for the core's polarisation at O, which VASP finds with a GGA's potential in every method. It leaves out the frozen core's polarisation at Al and S. The calculation is scalar-relativistic, with no spin–orbit coupling, and so has no g shift and no orbital term. It has no vibrations either. Nuclear spins, moments and abundances are from EasySpin's table, after Stone (IAEA INDC(NDS)-0658 and 0650).", "lab_check": "For nuclei other than transition-metal guests' own, the method passed its check against 73 measured couplings of 45 centres: HSE06's median error in a coupling's size was 7%, with 65 within 30%. DD-PBE0's was 7%, r²SCAN's 10% and PBEsol's 19%. HSE06's median error in 16 measured quadrupole couplings' sizes was 8%, and 58 of 71 centres had the point group of their source's model. Signs weren't checked, and many of the measured values were read from abstracts or from others' tables. Another 8 measured centres have no finished calculation.", "known_error": "In tests in HSE06 on a few centres, the largest coupling of the atom with the most spin changed by up to 7% in a cell twice as large (5 centres, in SiC, AlN, Si₃N₄ and HfO₂), by up to 3% with a higher cutoff and finer grids (9 centres), and by under 1% when relaxed further (10). In the first two of those tests, weaker couplings changed by up to 11% and 6%. All of those were at the Γ point. For five more centres in smaller cells of InGaZnO₄, In₂O₃ and ZnO, three of them at a mean-value point, the higher cutoff and finer grids changed none by over 4%. In narrower gaps the spin reaches further, and the errors are larger: for Se⁺ in Si, in PBEsol, 512 sites on a mesh changed the nearest Si's coupling by about 20%, and a weaker one by over a factor of two. Each PAW file was tested on a few small radicals or free ions, against all-electron X2C in PySCF in the same functional, with the coupling's operator by our own code. Each isotope below has VASP's error in a for the worst test with s-like spin, and for the worst with pure p or d spin, whose a comes from polarisation alone, where there was such a test. Those errors are percentages of the all-electron HSE06 value, and a positive one lies on the side away from zero. With p or d spin, much of r²SCAN's and PBEsol's difference from HSE06 in a is this error in the core's treatment, so b and the atoms' spins compare the functionals more fairly. The field gradients weren't tested in that way. Quadrupole couplings of B, Zn, Ga, Ge and In may be somewhat off. Searching 47 defects again, with three times the random moves, found a state that was over 0.1 eV lower at 5 of their 154 stable charges (3%), all in oxides.", "definitions": "Couplings are for H = S·A·I, with the state's whole spin S, and include the sign of the isotope's magnetic moment. The isotropic part a is the contact term. The axial part b is half of the dipolar principal value of largest size, so an axial tensor has a + 2b along its axis and a − b across it. At g = 2, 28.0 MHz splits a line by 1 mT. Vzz is the electric field gradient's principal value of largest size, and η is |Vxx − Vyy|/|Vzz|. In the methods other than HSE06, b and Vzz are from the principal values whose axes lie nearest to HSE06's. An atom's spin is the net spin, in electrons, of all the space that is nearer to it than to any other atom, so a vacancy's is shared among its neighbours. The parts by angular momentum are those within its PAW sphere, which misses much of a diffuse orbital and can take in some of a neighbour's. Places are in Å from the defect's middle. They and the axes are in the Cartesian frame of the primitive cell below. A small v is a vacancy.", "notes": ["In the search this charge was never the lowest, at any Fermi level in the gap, so it would be seen only out of equilibrium, as after light or irradiation.", "A list of an atom's neighbours stops at twelve, so more can lie within its range of lengths.", "The quadrupole coupling of Al may be somewhat too small, through its PAW file."], "structure_in_HSE06": {"in_words": "One S lies on a 4-fold site of O, with 4 Al at 2.13 to 2.28 Å and 8 O at 2.67 to 2.74 Å.", "atoms_as_element_x_y_z_spin": ["S 0.00 0.00 0.00 0.64", "Al -1.88 0.01 0.99 0.00", "Al 0.95 -1.62 -1.00 0.00", "Al 0.81 1.58 1.42 0.02", "Al 0.97 1.49 -1.42 0.02"]}, "spin_on_all_atoms_by_element": {"HSE06": {"Al": 0.03, "O": 0.33, "S": 0.64}, "DD-PBE0": {"Al": 0.03, "O": 0.31, "S": 0.66}, "r²SCAN": {"Al": 0.03, "O": 0.37, "S": 0.6}, "PBEsol": {"Al": 0.04, "O": 0.42, "S": 0.54}}, "isotopes": {"³³S": {"I": "3/2", "γ/2π_MHz/T": 3.272, "Q_barn": -0.0678, "natural_abundance_percent": 0.76, "tests_on_radicals": {"with s-like spin": {"all_electron_a_in_HSE06_MHz": 230, "VASP's_error_percent": {"HSE06": 1, "r²SCAN": -3, "PBEsol": 3}}, "with pure p spin": {"all_electron_a_in_HSE06_MHz": 34.3, "VASP's_error_percent": {"HSE06": -1, "r²SCAN": -18, "PBEsol": 18}}, "VASP's_error_in_b_in_HSE06_percent": 0}}, "¹⁷O": {"I": "5/2", "γ/2π_MHz/T": -5.774, "Q_barn": -0.0256, "natural_abundance_percent": 0.038, "tests_on_radicals": {"with s-like spin": {"all_electron_a_in_HSE06_MHz": -275, "VASP's_error_percent": {"HSE06": 3, "r²SCAN": 15, "PBEsol": 6}}, "with pure p spin": {"all_electron_a_in_HSE06_MHz": -58.8, "VASP's_error_percent": {"HSE06": 5, "r²SCAN": 69, "PBEsol": 19}}, "VASP's_error_in_b_in_HSE06_percent": 2}}, "²⁷Al": {"I": "5/2", "γ/2π_MHz/T": 11.103, "Q_barn": 0.1466, "natural_abundance_percent": 100.0, "tests_on_radicals": {"with s-like spin": {"all_electron_a_in_HSE06_MHz": 640, "VASP's_error_percent": {"HSE06": -1, "r²SCAN": -5, "PBEsol": 0}}, "with pure p spin": {"all_electron_a_in_HSE06_MHz": -118, "VASP's_error_percent": {"HSE06": 4, "r²SCAN": 11, "PBEsol": -4}}, "VASP's_error_in_b_in_HSE06_percent": 0}}}, "about_the_shells": "No symmetry was imposed on the runs. The approximate point group has those of the crystal's operations that keep the nearby atoms within 0.07 Å (0.2 Å in a flexible network, if its bonds match), and the main spins and their couplings within 15%, in HSE06 or on a mesh if one was run. Spins and tensors are averaged over it, since the supercell and its k-point often have less symmetry than the defect. Where they split like nuclei by more than that, the group found is too low. A shell is the nuclei of one element that lie about as far from the defect's middle and whose principal values match within about 5% of the largest, by symmetry or by chance. Its values are their mean, and its place, neighbours and axis are those of one of them. Only the defect's own atoms, those with the most spin and the most strongly coupled are given, and none that lies nearly as close to the defect's image in the next cell. The values are for one frozen structure, whose spin can be gathered on fewer atoms than ESR finds. A real centre that hops or tunnels between like distortions shows their average, and one on another of the host's sites may differ.", "approximate_point_group": "C2", "shells": [{"nucleus": "³³S", "count": 1, "role": "the defect's own and the one with the most spin in HSE06", "place_Å": "0.00 0.00 0.00", "neighbours": "4 Al at 2.13 to 2.28 Å", "spin_on_each_atom": {"HSE06": 0.636, "DD-PBE0": 0.659, "r²SCAN": 0.599, "PBEsol": 0.54}, "spin_in_its_sphere_in_HSE06": {"s": 0.015, "p": 0.442, "d": 0.001}, "isotropic_a_MHz": {"HSE06": 25.4, "DD-PBE0": 26.5, "r²SCAN": 51.2, "PBEsol": 23.4}, "axial_b_MHz": {"HSE06": 72.5, "DD-PBE0": 74.8, "r²SCAN": 67.7, "PBEsol": 62.0}, "principal_values_in_HSE06_MHz": [170, -47.3, -46.8], "axis_of_b_in_HSE06": "0.46 -0.27 0.85", "quadrupole_coupling_eQVzz/h_MHz": {"HSE06": -40.8, "DD-PBE0": -42.4, "r²SCAN": -37.2, "PBEsol": -34.0}, "η_in_HSE06": 0.07}, {"nucleus": "¹⁷O", "count": 2, "place_Å": "-0.77 1.49 -2.10", "from_the_nearest_atom_with_the_most_spin_Å": 2.69, "neighbours": "4 Al at 1.87 to 2.07 Å", "spin_on_each_atom": {"HSE06": 0.084, "DD-PBE0": 0.081, "r²SCAN": 0.088, "PBEsol": 0.092}, "spin_in_its_sphere_in_HSE06": {"s": 0.004, "p": 0.07}, "isotropic_a_MHz": {"HSE06": -25.6, "DD-PBE0": -27.7, "r²SCAN": -28.5, "PBEsol": -18.5}, "core's_part_of_a_in_HSE06_MHz": 11.4, "axial_b_MHz": {"HSE06": -14.0, "DD-PBE0": -13.6, "r²SCAN": -14.7, "PBEsol": -14.5}, "principal_values_in_HSE06_MHz": [-53.6, -11.7, -11.6], "axis_of_b_in_HSE06": "0.22 -0.60 0.77", "quadrupole_coupling_eQVzz/h_MHz": {"HSE06": 2.16, "DD-PBE0": 2.16, "r²SCAN": 2.05, "PBEsol": 2.01}, "η_in_HSE06": 0.75}, {"nucleus": "¹⁷O", "count": 2, "place_Å": "-0.61 -1.39 -2.20", "from_the_nearest_atom_with_the_most_spin_Å": 2.67, "neighbours": "4 Al at 1.87 to 2.00 Å", "spin_on_each_atom": {"HSE06": 0.039, "DD-PBE0": 0.036, "r²SCAN": 0.045, "PBEsol": 0.051}, "spin_in_its_sphere_in_HSE06": {"s": 0.001, "p": 0.034}, "isotropic_a_MHz": {"HSE06": -7.92, "DD-PBE0": -8.54, "r²SCAN": -9.42, "PBEsol": -5.3}, "core's_part_of_a_in_HSE06_MHz": 5.52, "axial_b_MHz": {"HSE06": -6.94, "DD-PBE0": -6.52, "r²SCAN": -7.95, "PBEsol": -8.3}, "principal_values_in_HSE06_MHz": [-21.8, -1.02, -0.95], "axis_of_b_in_HSE06": "0.14 0.61 0.78", "quadrupole_coupling_eQVzz/h_MHz": {"HSE06": 2.53, "DD-PBE0": 2.59, "r²SCAN": 2.36, "PBEsol": 2.21}, "η_in_HSE06": 0.24}, {"nucleus": "²⁷Al", "count": 2, "place_Å": "0.95 -1.62 -1.00", "from_the_nearest_atom_with_the_most_spin_Å": 2.13, "neighbours": "5 O at 1.77 to 2.06 Å and 1 S at 2.13 Å", "spin_on_each_atom": {"HSE06": -0.003, "DD-PBE0": -0.003, "r²SCAN": -0.004, "PBEsol": -0.001}, "spin_in_its_sphere_in_HSE06": {"s": -0.002, "p": -0.003, "d": -0.001}, "isotropic_a_MHz": {"HSE06": -14.4, "DD-PBE0": -15.1, "r²SCAN": -15.0, "PBEsol": -11.2}, "axial_b_MHz": {"HSE06": 0.24, "DD-PBE0": 0.25, "r²SCAN": 0.04, "PBEsol": 0.26}, "principal_values_in_HSE06_MHz": [-14.8, -14.6, -14.0], "axis_of_b_in_HSE06": "-0.40 0.72 0.57", "quadrupole_coupling_eQVzz/h_MHz": {"HSE06": -10.0, "DD-PBE0": -10.0, "r²SCAN": -10.0, "PBEsol": -10.1}, "η_in_HSE06": 0.55}, {"nucleus": "¹⁷O", "count": 2, "place_Å": "1.59 -0.09 -2.22", "from_the_nearest_atom_with_the_most_spin_Å": 2.74, "neighbours": "4 Al at 1.84 to 2.06 Å", "spin_on_each_atom": {"HSE06": 0.011, "DD-PBE0": 0.011, "r²SCAN": 0.013, "PBEsol": 0.015}, "spin_in_its_sphere_in_HSE06": {"p": 0.009}, "isotropic_a_MHz": {"HSE06": -3.24, "DD-PBE0": -3.43, "r²SCAN": -3.32, "PBEsol": -2.5}, "core's_part_of_a_in_HSE06_MHz": 1.55, "axial_b_MHz": {"HSE06": -2.33, "DD-PBE0": -2.24, "r²SCAN": -2.56, "PBEsol": -2.65}, "principal_values_in_HSE06_MHz": [-7.91, -1.0, -0.82], "axis_of_b_in_HSE06": "-0.57 0.23 0.79", "quadrupole_coupling_eQVzz/h_MHz": {"HSE06": 2.5, "DD-PBE0": 2.5, "r²SCAN": 2.37, "PBEsol": 2.31}, "η_in_HSE06": 0.5}, {"nucleus": "¹⁷O", "count": 2, "place_Å": "-2.53 1.44 0.04", "from_the_nearest_atom_with_the_most_spin_Å": 2.91, "neighbours": "4 Al at 1.83 to 1.98 Å", "spin_on_each_atom": {"HSE06": 0.012, "DD-PBE0": 0.011, "r²SCAN": 0.013, "PBEsol": 0.014}, "spin_in_its_sphere_in_HSE06": {"p": 0.01}, "isotropic_a_MHz": {"HSE06": -2.35, "DD-PBE0": -2.63, "r²SCAN": -2.67, "PBEsol": -1.43}, "core's_part_of_a_in_HSE06_MHz": 1.61, "axial_b_MHz": {"HSE06": -2.22, "DD-PBE0": -2.17, "r²SCAN": -2.46, "PBEsol": -2.39}, "principal_values_in_HSE06_MHz": [-6.79, -0.15, -0.12], "axis_of_b_in_HSE06": "0.81 -0.58 -0.07", "quadrupole_coupling_eQVzz/h_MHz": {"HSE06": 2.43, "DD-PBE0": 2.43, "r²SCAN": 2.33, "PBEsol": 2.29}, "η_in_HSE06": 0.93}, {"nucleus": "²⁷Al", "count": 2, "place_Å": "0.97 1.49 -1.42", "from_the_nearest_atom_with_the_most_spin_Å": 2.28, "neighbours": "5 O at 1.77 to 2.09 Å and 1 S at 2.28 Å", "spin_on_each_atom": {"HSE06": 0.016, "DD-PBE0": 0.016, "r²SCAN": 0.014, "PBEsol": 0.015}, "spin_in_its_sphere_in_HSE06": {"p": 0.003, "d": 0.003}, "isotropic_a_MHz": {"HSE06": -0.34, "DD-PBE0": -0.81, "r²SCAN": 0.18, "PBEsol": 4.55}, "axial_b_MHz": {"HSE06": 2.78, "DD-PBE0": 2.86, "r²SCAN": 2.53, "PBEsol": 2.53}, "principal_values_in_HSE06_MHz": [5.22, -3.3, -2.94], "axis_of_b_in_HSE06": "-0.37 -0.62 0.69", "quadrupole_coupling_eQVzz/h_MHz": {"HSE06": -7.31, "DD-PBE0": -7.3, "r²SCAN": -7.17, "PBEsol": -7.36}, "η_in_HSE06": 0.84}, {"nucleus": "²⁷Al", "count": 2, "place_Å": "3.21 0.06 3.48", "from_the_nearest_atom_with_the_most_spin_Å": 4.74, "neighbours": "6 O at 1.84 to 2.06 Å", "spin_on_each_atom": {"HSE06": 0.004, "DD-PBE0": 0.004, "r²SCAN": 0.004, "PBEsol": 0.005}, "spin_in_its_sphere_in_HSE06": {"p": 0.002, "d": 0.001}, "isotropic_a_MHz": {"HSE06": 2.09, "DD-PBE0": 1.98, "r²SCAN": 3.07, "PBEsol": 4.0}, "axial_b_MHz": {"HSE06": 1.05, "DD-PBE0": 1.02, "r²SCAN": 1.13, "PBEsol": 1.19}, "principal_values_in_HSE06_MHz": [4.2, 1.04, 1.02], "axis_of_b_in_HSE06": "0.75 -0.01 0.66", "quadrupole_coupling_eQVzz/h_MHz": {"HSE06": 3.56, "DD-PBE0": 3.59, "r²SCAN": 3.4, "PBEsol": 3.38}, "η_in_HSE06": 0.29}], "agreement_between_methods": {"about": "Each is against HSE06. The overlap is 1 − Σ|s − s′|/Σ(|s| + |s′|) over all atoms, and is 1 where their spins are the same. The counts and the mean are over the shells above that have a principal value of 5 MHz or more in HSE06, and the mean is of the changes' sizes, in the principal value whose axis lies nearest to that of HSE06's largest.", "DD-PBE0": {"overlap_of_the_atoms'_spins": 0.98, "shells_with_the_same_sign_of_a": "7 of 7", "same_strongest_shell": true, "mean_change_in_the_largest_principal_value_percent": 3}, "r²SCAN": {"overlap_of_the_atoms'_spins": 0.96, "shells_with_the_same_sign_of_a": "6 of 7", "same_strongest_shell": true, "mean_change_in_the_largest_principal_value_percent": 8}, "PBEsol": {"overlap_of_the_atoms'_spins": 0.9, "shells_with_the_same_sign_of_a": "6 of 7", "same_strongest_shell": true, "mean_change_in_the_largest_principal_value_percent": 20}}, "host_crystal": {"space_group": "R-3c", "primitive_cell_Å": ["-4.7596 0.0000 0.0000", "2.3798 -4.1219 0.0000", "-2.3798 1.3740 4.3321"], "supercell_matrix": [[-2, -3, -1], [0, 2, -1], [3, 0, -1]], "nearest_image_Å": 12.7}, "run_times": ["a rough start in PBEsol or PBEsol+U, an HSE06 relaxation, and the couplings in HSE06 and then in the three other methods, in VASP (190 atoms): 6,396 s on 16 vCPUs (AMD EPYC)."]}